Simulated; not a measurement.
{"formula": "InAlSeS2", "space_group": "Cmc2_1", "property": "Seebeck coefficient against doping and temperature", "of": {"carriers": "holes"}, "method": {"name": "Boltzmann equation at a constant relaxation time, on r²SCAN's bands with spin–orbit coupling and without rVV10", "program": "The DFT code and BoltzTraP2 26.3.1", "known_error": "In our only tests with gaps over 1 eV in r²SCAN, on three oxides and TiCoSb, whose gaps reach 2.2 eV, it fell short of all 14 measured coefficients, typically by a third. Our checks add no k-points between the lines that a note describes, so a value can occasionally be off by several times what they show, above all where many bands cross near an edge, as in a supercell."}, "notes": ["Each mass is that of one parabolic band with as many holes and the same conductivity or Seebeck coefficient.", "The values without an axis are for grains of all orientations side by side.", "While one sign of carrier conducts, the coefficient depends on how the relaxation time changes with energy, and not on its length. The second set of values has scattering in proportion to the density of states, which in doped crystals missed measurements by more, nearly always falling short, and sometimes had the wrong sign.", "Doping only moves the Fermi level in the static crystal's bands, which is crude at 10²¹ per cm³. Phonon drag and polarons are left out, and whether the crystal can be so doped or so heated isn't calculated.", "The remaining notes are on the crystal's structure and ground state.", "The gap in r²SCAN+rVV10 is typically 20 to 30% too narrow, by our tests."], "caution": "Some of these results are doubtful; see the notes after them.", "values": {"net_doping_per_cm3": [1e+18, 1e+19, 1e+20, 1e+21], "seebeck_coefficient_microvolt_per_K": {"300 K": [620, 423, 234, 85], "600 K": [722, 524, 329, 150], "900 K": [776, 578, 381, 191]}, "seebeck_coefficient_with_scattering_by_density_of_states_microvolt_per_K": {"300 K": [539, 342, 162, 30], "600 K": [645, 447, 253, 83], "900 K": [706, 508, 311, 127]}, "seebeck_coefficient_by_axis_microvolt_per_K": {"a": {"300 K": [626, 428, 238, 84], "600 K": [722, 524, 328, 148], "900 K": [780, 582, 384, 196]}, "b": {"300 K": [620, 422, 234, 86], "600 K": [723, 525, 329, 151], "900 K": [774, 576, 378, 188]}, "c": {"300 K": [616, 419, 230, 84], "600 K": [721, 523, 327, 151], "900 K": [777, 579, 382, 193]}}, "conductivity_over_relaxation_time_1e18_per_ohm_m_s": {"300 K": [0.026, 0.26, 2.5, 20], "600 K": [0.02, 0.2, 1.9, 17], "900 K": [0.015, 0.15, 1.5, 14]}, "conductivity_over_relaxation_time_by_axis_1e18_per_ohm_m_s": {"a": {"300 K": [0.018, 0.18, 1.8, 15], "600 K": [0.014, 0.14, 1.4, 12], "900 K": [0.011, 0.11, 1.1, 9.9]}, "b": {"300 K": [0.042, 0.42, 4.1, 33], "600 K": [0.033, 0.33, 3.2, 27], "900 K": [0.025, 0.25, 2.5, 22]}, "c": {"300 K": [0.016, 0.16, 1.6, 12], "600 K": [0.012, 0.12, 1.2, 10], "900 K": [0.0095, 0.095, 0.94, 8.4]}}, "fermi_level_below_the_valence_band_top_eV": {"300 K": [-0.12, -0.06, 0.01, 0.12], "600 K": [-0.3, -0.18, -0.06, 0.08], "900 K": [-0.52, -0.34, -0.16, 0.04]}, "conductivity_mass_in_electron_masses": {"300 K": [1.1, 1.1, 1.1, 1.4], "600 K": [1.4, 1.4, 1.5, 1.7], "900 K": [1.8, 1.8, 1.9, 2.1]}, "seebeck_mass_in_electron_masses": {"300 K": [2.7, 2.7, 2.8, 3.0], "600 K": [2.9, 3.0, 3.0, 3.1], "900 K": [3.0, 3.0, 3.0, 3.0]}, "highest_power_factor_over_relaxation_time_1e10_W_per_m_K2_s": {"300 K": 17, "600 K": 38, "900 K": 50}, "doping_at_that_power_factor_per_cm3": {"300 K": 4e+20, "600 K": 9e+20, "900 K": 1e+21}, "seebeck_coefficient_at_that_power_factor_microvolt_per_K": {"300 K": 143, "600 K": 161, "900 K": 191}, "gap_of_these_bands_eV": 2.11}, "structure": {"cell": {"a": 3.845, "b": 19.583, "c": 6.201}, "sites": [["In", "4a", 0, 0.1683, 0], ["Al", "4a", 0, 0.3818, 0.0573], ["Se", "4a", 0, 0.0615, 0.7065], ["S", "4a", 0, 0.2799, 0.2392], ["S", "4a", 0, 0.3895, 0.7003]], "relaxed_in": "r²SCAN+rVV10", "starting_structure": "a calculated one, made by putting other elements into a structure from the Materials Project or the Crystallography Open Database and relaxing it with the learned potential PET-OMat"}, "ground_state": {"method": "r²SCAN+rVV10", "program": "dft", "energy_above_hull_meV_per_atom": 29, "magnetic_order": "none"}, "notes_on_the_results": {"notes": ["The bands have a gap of 2.11 eV, against a gap of 2.11 eV without spin–orbit coupling.", "Within 0.3 eV of their top, the valence bands have maxima at a point near k = (0.31, 1, 0) (2 valleys), at the zone-boundary point k = (0, 0, 0.5) (one valley, in one spin–orbit branch, 0.20 eV lower), at a point near k = (0.42, 0.06, 0.5) (2 valleys, 0.22 eV lower) and at a point near k = (0.46, 1, 0.5) (2 valleys, 0.27 eV lower). Here k is in the reciprocal axes of the conventional cell. Valleys with a barrier of under 15 meV between them count as one. Where the coupling parts the spins, a valley that is named for a point may lie beside it. Where two bands cross, the interpolation can make the crossing look like a valley.", "The sums count the calculated bands' states within 1.2 eV of the band edges, with BoltzTraP2's limit on the Fermi function's argument (fd._FD_XMAX) set to 60. For the second set, our script finds the mean squared velocity at each energy in bins of 0.005 meV, on up to eight randomly shifted k-meshes.", "BoltzTraP2 interpolated the bands from 668 k-points that symmetry leaves distinct, and misses further points near the edges by about 1 meV. The crystal's lattice planes lie up to 9.8 Å apart, so each k-point near a band edge was put on a line of 16 across the zone, at right angles to those planes. As a check, the sums were repeated with lines of half as many, and with a Fourier series that is smoother from one line to the next, each time with other random shifts. That changes the given tables of Seebeck coefficients and conductivities by 2% or less, with a coefficient's size taken as at least 86 μV/K and at most 500.", "The highest power factor is sought among the dopings of 10¹⁷ to 10²¹ per cm³ that give the coefficient the carriers' own sign, and leave the Fermi level within 0.5 eV of the gap. At 900 K it is still rising at one of those limits."]}, "run_times": {"this_property": ["r²SCAN single point, 2 runs (10 atoms): 10 s (40 k-points) and 18 s (200 k-points) on 4 vCPUs (AMD EPYC).", "r²SCAN single point with band energies, 2 runs (10 atoms, 40 k-points): 12 s (bands at 10 k-points) and 26 s (bands at 63 k-points) on 4 vCPUs (AMD EPYC).", "r²SCAN+SOC single point with band energies, 3 runs (10 atoms, 40 k-points): from 16 s (bands at 42 k-points) to 35 s (bands at 119 k-points) on 16 vCPUs, summing to 69 s.", "r²SCAN+SOC single point with band energies, 2 runs (10 atoms, 40 k-points): 94 s (bands at 244 k-points) and 2.2 min (bands at 243 k-points) on 16 vCPUs (Intel Xeon).", "BoltzTraP2, band interpolation and Boltzmann transport, 3 runs (10 atoms, 20 bands): from 18 s to 24 s (both of those: 668 irreducible k-points) on 4 vCPUs (AMD EPYC), summing to 64 s.", "BoltzTraP2, band interpolation and search for valleys (10 atoms, 20 bands, 187 irreducible k-points): 4 s on 4 vCPUs (Intel Xeon).", "Together these used 88 vCPU-minutes."]}}